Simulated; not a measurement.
{"formula": "RbLiSnCl4", "space_group": "P2_1/m", "property": "refractive index and optical absorption", "method": {"name": "r²SCAN+rVV10 by independent particles, moved to HSE06's gap, without excitons, local fields, phonons or spin–orbit coupling", "program": "dft", "known_error": "In our tests on 54 crystals with direct gaps over 1.2 eV, it missed the refractive index measured below the gap by 3% on average, while Abbe numbers were about a quarter too high, and absorption near the edge was often only half the measured."}, "notes": ["The onsets rest on HSE06's gap, which is too narrow in such halides, and leave out excitons, which lower a real edge and so take back part of that error. In our tests on five, that gap lay from 1.5 eV under the measured edge of absorption to 0.3 above it.", "If this is a halide perovskite, its gap with the coupling is far too narrow: in our tests by 0.5 eV with germanium, and in static cubic cells by 1.1 to 2.1 with tin and 1.5 with lead.", "Coordinates of k are in the reciprocal axes of the conventional cell.", "The remaining notes are on the crystal's structure and ground state.", "The gap of a halide in r²SCAN+rVV10 is typically 25 to 35% too narrow, by our tests."], "caution": "Some of these results are doubtful; see the notes after them.", "values": {"refractive_index_at_long_wavelengths": 1.83, "electronic_permittivity": 3.35, "refractive_index_at_589_nm": 1.88, "refractive_index_at_589_nm_by_polarisation": {"along b": 1.85, "at 12° from a": 1.88, "at 33° from c": 1.9}, "birefringence_at_long_wavelengths": 0.046, "birefringence_at_589_nm": 0.047, "abbe_number": 23, "onset_of_direct_absorption_at_1_per_μm_eV": 4.48, "onset_above_band_gap_eV": 0.06, "onset_of_direct_absorption_at_10_per_μm_eV": 4.64, "direct_absorption_at_589_nm_per_μm": 0, "efficiency_of_an_ideal_solar_cell_0.5_μm_thick_by_direct_absorption_percent": 0.0}, "structure": {"cell": {"a": 6.634, "b": 6.897, "c": 9.025, "beta": 110.93}, "sites": [["Rb", "2e", 0.236, 0.25, 0.4511], ["Li", "2e", 0.7348, 0.25, 0.8143], ["Sn", "2e", 0.2841, 0.25, 0.9839], ["Cl", "2e", 0.8995, 0.25, 0.6365], ["Cl", "2e", 0.9526, 0.25, 0.081], ["Cl", "4f", 0.4967, 0.0097, 0.2175]], "relaxed_in": "r²SCAN+rVV10", "starting_structure": "a calculated one from the Alexandria database"}, "ground_state": {"method": "r²SCAN+rVV10", "program": "dft", "energy_above_hull_meV_per_atom": 56, "magnetic_order": "none"}, "notes_on_the_results": {"notes": ["Every transition is moved up by 0.62 eV, which makes the least direct gap 4.42 eV, as in HSE06. That is also its band gap.", "The transition across r²SCAN+rVV10's least direct gap, at a point near k = (0.5, 0.27, 0), is weak: its Kane energy 2|p|²/m is 0.16 eV, as a mean over polarisations. The first transition at that point whose mean Kane energy is 1 eV or more lies 0.45 eV higher.", "Some polarisation reaches 1 per μm at 4.43 eV, and at 4.81 eV all of them do, a spread of 0.38 eV. The first polarisation lies at 8° from a and the last perpendicular to the ab plane, 82° apart.", "Up to 11 eV, the mean ε₂, smoothed by 0.1 eV, has peaks of 3.8 at 5.4 eV and 5.2 at 6.5 eV.", "Spin–orbit coupling, which is left out, narrows the least direct gap by 0.06 eV, and may move the onsets by as much."]}, "run_times": {"this_property": ["HSE06 single point with band energies (14 atoms, 18 k-points, bands at 9 k-points): 30 s on 16 vCPUs (Intel Xeon).", "r²SCAN+rVV10 single point with independent-particle optics (14 atoms, 54 k-points, 123 bands, k·p interpolation between the k-points): 2.0 min on 4 vCPUs (Intel Xeon).", "r²SCAN+rVV10 single point with independent-particle optics (14 atoms, 54 k-points, 1 k-point for the optics, 34 empty bands): 70 s on 4 vCPUs (Intel Xeon).", "Together these used 21 vCPU-minutes."]}}